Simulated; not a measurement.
{"formula": "Cs5PS4Cl2", "space_group": "Amm2", "property": "relaxed structure and formation energy", "method": {"name": "r²SCAN+rVV10", "program": "dft"}, "notes": ["A learned potential took the relaxation's first steps, and DFT finished it. No distortion of lower symmetry was looked for, except any that an order of spins or orbitals brings, so the crystal may be unstable against one.", "The hull is built from a list of measured and predicted phases of these elements, in the same method. Most of those were relaxed by a learned potential and then loosely by DFT, which in a few left the potential's cell as it was.", "A label such as Cs1 counts that element's sites, in the structure's order.", "Our list of phases has no other structure of this formula, so none was compared.", "The gap in r²SCAN+rVV10 is typically 20 to 30% too narrow, by our tests."], "values": {"formation_energy_eV_per_atom": -1.526, "energy_above_hull_meV_per_atom": 85, "cohesive_energy_eV_per_atom": 3.39, "band_gap_eV": 3.03, "gap_is_direct": false, "least_direct_gap_eV": 3.05, "density_g_per_cm3": 3.28, "volume_Å3_per_atom": 37.75, "magnetic_order": "none", "dimensions_of_bonding": 3, "is_polar": true, "nearest_neighbours_Å": {"P–S": 2.05, "Cs–S": 3.35, "Cs–Cl": 3.41}, "neighbours": {"Cs1": "4 Cl (2 at 3.41 and 2 at 3.45 Å) and 2 S at 3.50 Å", "Cs2": "4 S at 3.35 to 3.76 Å and 2 Cl at 3.43 and 3.45 Å", "P": "4 S (2 at 2.05 and 2 at 2.06 Å)", "S1": "1 P at 2.06 Å and 5 Cs (1 at 3.50, 2 at 3.69 and 2 at 3.76 Å)", "S2": "1 P at 2.05 Å and 4 Cs (2 at 3.35 and 2 at 3.51 Å)", "Cl": "6 Cs (1 at 3.41, 2 at 3.43 and 3 at 3.45 Å)"}, "lowest_mixture_of_other_formulas": [{"formula": "Cs3PS4", "space_group": "Pnma", "share_of_atoms": 0.667, "formation_energy_eV_per_atom": -1.246, "structure_is_from": "OQMD"}, {"formula": "CsCl", "space_group": "Pm-3m", "share_of_atoms": 0.333, "formation_energy_eV_per_atom": -2.341, "structure_is_from": "the Materials Project"}], "energy_above_that_mixture_meV_per_atom": 85}, "structure": {"cell": {"a": 10.13, "b": 11.129, "c": 8.037}, "sites": [["Cs", "2a", 0, 0, 0], ["Cs", "8f", 0.2657, 0.1852, 0.4939], ["P", "2b", 0.5, 0, 0.9641], ["S", "4c", 0.3338, 0, 0.1117], ["S", "4e", 0.5, 0.1476, 0.8116], ["Cl", "4d", 0, 0.2447, 0.7444]], "relaxed_in": "r²SCAN+rVV10", "before_relaxation": {"source": "a calculated one, made by putting other elements into a structure from the Materials Project or the Crystallography Open Database and relaxing it with the learned potential PET-OMat", "space_group": "Amm2", "cell": {"a": 10.24, "b": 11.654, "c": 8.324}, "sites": [["Cs", "2a", 0, 0, 0], ["Cs", "8f", 0.268, 0.1966, 0.4957], ["P", "2b", 0.5, 0, 0.956], ["S", "4c", 0.3351, 0, 0.0997], ["S", "4e", 0.5, 0.1422, 0.8079], ["Cl", "4d", 0, 0.2433, 0.7475]]}}, "notes_on_the_results": {"notes": ["The formation energy is relative to bcc Cs, black P (measured enthalpies usually start from red P or else from white P, which lies higher), orthorhombic S₈ and Cl₂ molecules.", "No moments survive from a start with parallel spins.", "The band gap is indirect, from the zone-boundary point k = (0, 0.5, 0.5) to the zone-boundary point k = (0, 1, 0). The least direct gap lies at the zone-boundary point k = (0, 1, 0). Here k is in the reciprocal axes of the conventional cell."], "on_the_method": {"known_error": "On compounds with a large volume per atom in our tests, it missed measured formation enthalpies by 0.06 eV per atom and volumes by 1.7% on average. Its competing phases and elements may have used any of our builds. Put on one zero, their energies agreed within 0.13 meV per atom in nine of ten, but about one magnetic run in fifty ended in another state."}}, "run_times": {"relaxation_and_ground_state": ["r²SCAN+rVV10 single point (12 atoms, 24 k-points, spin-polarised): 44 s on 4 vCPUs (Intel Xeon).", "r²SCAN+rVV10 relaxation, 2 runs (12 atoms): 12 s (96 k-points, 2 steps) and 15 s (24 k-points, 7 steps) on 16 vCPUs (Intel Xeon).", "r²SCAN+rVV10 single point with band energies (12 atoms, 24 k-points, bands at 54 k-points): 15 s on 16 vCPUs (Intel Xeon).", "r²SCAN+rVV10 single point with band energies (12 atoms, 24 k-points, bands at 19 k-points): 13 s on 4 vCPUs (AMD EPYC).", "Together these used 15 vCPU-minutes."]}}